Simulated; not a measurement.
{"material": "V(110) on Li-ended LiAlO₂(101) (γ-LiAlO₂ structure)", "family": "metal films on oxides and halides", "design": {"metal": "V(110)", "substrate": "LiAlO2(101):Li"}, "interface": "V(110) on Li-ended LiAlO₂(101) (γ-LiAlO₂ structure)", "metal_structure": "bcc", "model": "A clean film on a clean face, at 0 K. It is strained to a common cell with at least six of its atoms to a layer, and never to a smaller one or a multiple of that, even where the two lattices match, so it usually meets the face at many different sites. The work of adhesion is the work to part them, or twice the metal's surface energy if that is less. The contact angle follows from it by the Young–Dupré equation.", "method": "r²SCAN+rVV10 with PAW at 450 eV, in the DFT code. The learned potential PET-MAD searched for the face's reconstruction and the film's placing, and DFT relaxed the lowest that it found, with the ceramic's lower half held and the film's outer layers rigid. There is no dipole correction. Each material's crystal and surface energy, and an insulator's band edges, were calculated once beforehand, and aren't among this design's timed runs.", "check_against_measurements": {"summary": "The work of adhesion was compared with published wetting, mostly read at second hand (Harding 1970, Ogino 1973, Li 1992, Gladkikh 2015, and others). Nearly all is of liquid drops, whose works were divided by 0.78, the median ratio of the liquids' measured tensions to the calculated surface energies. On 46 pairs, changes were 0.73 J/m² off, against 0.84 for predicting none, but changes of substrate alone were no better than predicting none, and Fe, Co and Ni on silica came out about 1 J/m² too low. So the least change is supported only for a change of metal. A single contact angle, fitted to all pairs, does better, at 0.60. Pairs that reacted in the laboratory were left out, though some are allowed here, such as Ti on MgO. The angle was not scored, and the height and the barrier are unchecked. Three pairs that were found later, on Y₂O₃ and BaTiO₃, were missed by 0.4 to 0.6 J/m², and leave those figures nearly as they are. Only 16 of the listed crystals were compared, so the rest are unchecked, as are films of Sb, Bi and compounds.", "properties": {"work of adhesion": {"bar": "missed, with an error in a change of 0.73 J/m² where at most 0.45 was allowed, and 73% of signs right where 80% were needed", "least_change_taken_as_resolved": "0.8 J/m²"}}, "failed": {"a work of adhesion's change between two substrates": "an error in a change of 0.68 J/m², against a bar of 0.45 and 0.60 for predicting no change"}}, "warnings": ["This face's ending names its highest atoms, or an ionic crystal's highest cation, which needn't make up its whole outer plane."], "work_of_adhesion_J_per_m2": 1.31, "work_to_part_J_per_m2": 1.31, "work_to_part_before_sides_relax_J_per_m2": 2.45, "work_to_part_by_PET_MAD_J_per_m2": 1.05, "given_back_as_sides_relax_J_per_m2": {"film": 0.32, "ceramic": 0.82}, "contact_angle_degrees": 124, "metal_surface_energy_J_per_m2": 2.92, "ceramic_surface_energy_mean_of_both_faces_J_per_m2": 1.73, "first_layer_above_highest_ceramic_atom_angstrom": 1.6, "first_layer_to_nearest_ceramic_atom": {"V–O": {"least_angstrom": 1.88, "mean_angstrom": 2.87, "film_atoms": 13, "film_atoms_near_the_least": 4, "near_means_within_angstrom": 0.35}, "V–Al": {"least_angstrom": 3.36, "mean_angstrom": 4.0, "film_atoms": 13, "film_atoms_near_the_least": 4, "near_means_within_angstrom": 0.35}, "V–Li": {"least_angstrom": 2.55, "mean_angstrom": 2.79, "film_atoms": 13, "film_atoms_near_the_least": 11, "near_means_within_angstrom": 0.35}}, "in_the_top_angstrom_of_a_cell_of_the_bare_face": "2 Li and 2 O", "area_angstrom2": 83.1, "film_principal_strains": [0.0453, -0.0232], "angle_as_laid_between_film_shortest_in_plane_bond_and_face_shortest_repeat_degrees": 27.6, "k_mesh": [5, 2, 1], "electron_barrier_with_HSE06_edges_eV": 1.56, "ceramic_HSE06_gap_on_its_mesh_eV": 6.59, "barrier_range_over_the_middle_atoms_eV": 0.82, "barrier_definition": "The bulk's HSE06 conduction edge, lined up on the electrostatic potential at the slab's middle atoms, less the slab's r²SCAN+rVV10 Fermi level. The range is the span of those atoms' line-ups. That span is between single sites of a thin, relaxed slab, and isn't the mean's error. In 173 test designs the innermost atoms alone moved the mean by at most about 0.25 eV.", "bulk_HSE06_and_r2SCAN_edges_seconds_on_16_CPUs": 29, "crystals": ["LiAlO₂ is indexed in P41212, with a = 5.143 Å, c = 6.233 Å, as DFT relaxed it. It started from the Crystallography Open Database's entry 4002659, which PET-MAD relaxed first."], "structure_relaxed_by_PET_MAD": {"cell_angstrom": [[0.0, 5.143, 0.0], [-16.161, 0.0, 0.0], [0.0, 0.0, 30.59]], "elements": ["O", "O", "Al", "Al", "O", "O", "O", "O", "Al", "Al", "Al", "Al", "O", "O", "O", "O", "Al", "Al", "O", "O", "Li", "Li", "O", "O", "Li", "Li", "Li", "Li", "O", "O", "Li", "Li", "O", "O", "Al", "Al", "O", "O", "O", "O", "Al", "Al", "Al", "Al", "O", "O", "O", "O", "Al", "Al", "O", "O", "Li", "Li", "O", "O", "Li", "Li", "Li", "Li", "O", "O", "Li", "Li", "O", "O", "Al", "Al", "O", "O", "O", "O", "Al", "Al", "Al", "Al", "O", "O", "O", "O", "Al", "Al", "O", "O", "Li", "Li", "O", "O", "Li", "Li", "Li", "Li", "O", "O", "Li", "Li", "V", "V", "V", "V", "V", "V", "V", "V", "V", "V", "V", "V", "V", "V", "V", "V", "V", "V", "V", "V", "V", "V", "V", "V", "V", "V", "V", "V", "V", "V", "V", "V", "V", "V", "V", "V", "V", "V", "V", "V", "V", "V", "V", "V", "V", "V", "V", "V", "V", "V", "V", "V"], "positions_angstrom": [[-4.962, 1.299, 5.5], [-13.043, 1.299, 5.5], [-6.441, 0.74, 6.029], [-14.522, 0.74, 6.029], [-7.016, 4.312, 5.919], [-15.097, 4.312, 5.919], [-2.26, 0.896, 6.5], [-10.341, 0.896, 6.5], [-2.227, 4.379, 6.811], [-10.308, 4.379, 6.811], [-3.824, 1.706, 6.714], [-11.905, 1.706, 6.714], [-3.62, 3.436, 6.876], [-11.701, 3.436, 6.876], [-7.287, 1.692, 7.191], [-15.368, 1.692, 7.191], [-7.358, 3.442, 7.348], [-15.438, 3.442, 7.348], [-0.974, 3.696, 7.739], [-9.054, 3.696, 7.739], [-1.046, 1.598, 7.747], [-9.127, 1.598, 7.747], [-4.386, 1.087, 8.312], [-12.467, 1.087, 8.312], [-4.598, 4.178, 8.351], [-12.678, 4.178, 8.351], [-6.155, 1.641, 8.861], [-14.236, 1.641, 8.861], [-6.369, 3.68, 8.8], [-14.45, 3.68, 8.8], [-1.721, 3.531, 9.482], [-9.802, 3.531, 9.482], [-1.756, 1.491, 9.534], [-9.837, 1.491, 9.534], [-3.392, 0.911, 9.764], [-11.473, 0.911, 9.764], [-3.394, 4.293, 9.971], [-11.474, 4.293, 9.971], [-7.113, 0.866, 10.343], [-15.194, 0.866, 10.343], [-6.919, 4.253, 10.374], [-14.999, 4.253, 10.374], [-0.527, 1.671, 10.778], [-8.608, 1.671, 10.778], [-0.321, 3.424, 10.824], [-8.402, 3.424, 10.824], [-4.084, 1.718, 11.161], [-12.164, 1.718, 11.161], [-4.077, 3.472, 11.372], [-12.158, 3.472, 11.372], [-5.699, 4.075, 11.646], [-13.792, 4.068, 11.676], [-5.744, 0.973, 11.776], [-13.811, 0.979, 11.818], [-1.028, 1.065, 12.376], [-9.186, 1.078, 12.329], [-1.246, 4.216, 12.328], [-9.346, 4.162, 12.313], [-2.859, 1.635, 12.854], [-10.977, 1.589, 12.805], [-3.042, 3.699, 12.796], [-11.149, 3.634, 12.795], [-6.512, 3.571, 13.278], [-14.551, 3.514, 13.372], [-6.526, 1.499, 13.471], [-14.522, 1.547, 13.562], [0.005, 0.952, 13.805], [-8.146, 0.864, 13.719], [0.095, 4.381, 14.228], [-8.162, 4.252, 13.915], [-3.863, 0.916, 14.49], [-11.849, 0.818, 14.397], [-3.599, 4.303, 14.344], [-11.646, 4.224, 14.344], [-5.364, 1.777, 14.749], [-13.34, 1.593, 14.891], [-5.11, 3.523, 14.744], [-13.031, 3.348, 15.029], [-0.719, 1.845, 15.13], [-8.782, 1.652, 15.16], [-0.795, 3.569, 15.528], [-8.77, 3.412, 15.357], [-2.386, 4.225, 15.59], [-10.412, 3.976, 15.566], [-2.193, 0.995, 15.935], [-10.361, 0.781, 15.941], [-5.933, 1.486, 16.401], [-14.002, 0.914, 16.377], [-4.435, 5.534, 16.648], [-14.246, 4.199, 16.296], [-5.956, 3.446, 16.456], [-11.718, 3.231, 16.638], [-7.722, 4.016, 16.63], [-16.14, 3.582, 17.154], [-7.655, 0.768, 16.459], [-15.716, 1.55, 16.587], [-6.112, 6.809, 18.471], [-5.145, 4.445, 19.052], [-3.748, 7.328, 18.877], [-8.695, 6.497, 19.005], [-7.613, 3.981, 18.497], [-11.268, 6.238, 18.882], [-10.032, 3.756, 18.826], [-13.696, 5.966, 18.353], [-12.597, 8.649, 19.036], [-16.241, 5.16, 18.734], [-14.995, 8.059, 18.772], [-18.775, 4.952, 18.825], [-17.383, 7.609, 18.677], [-5.666, 8.22, 20.852], [-4.403, 5.906, 20.867], [-3.144, 3.516, 20.841], [-8.138, 7.882, 20.831], [-6.9, 5.494, 20.823], [-10.62, 7.529, 20.853], [-9.381, 5.084, 20.82], [-13.156, 7.115, 20.844], [-11.88, 4.79, 20.865], [-15.6, 6.686, 20.792], [-14.393, 4.37, 20.81], [-18.057, 6.266, 20.802], [-16.828, 3.894, 20.779], [-6.281, 6.89, 22.986], [-5.038, 4.516, 22.986], [-3.795, 7.286, 22.986], [-8.768, 6.494, 22.986], [-7.524, 4.121, 22.986], [-11.254, 6.099, 22.986], [-10.011, 3.725, 22.986], [-13.74, 5.703, 22.986], [-12.497, 8.472, 22.986], [-16.227, 5.308, 22.986], [-14.983, 8.077, 22.986], [-18.713, 4.912, 22.986], [-17.47, 7.681, 22.986], [-5.66, 8.275, 25.09], [-4.416, 5.901, 25.09], [-3.173, 3.528, 25.09], [-8.146, 7.879, 25.09], [-6.903, 5.506, 25.09], [-10.632, 7.483, 25.09], [-9.389, 5.11, 25.09], [-13.119, 7.088, 25.09], [-11.876, 4.714, 25.09], [-15.605, 6.692, 25.09], [-14.362, 4.319, 25.09], [-18.091, 6.297, 25.09], [-16.848, 3.923, 25.09]]}, "structure_relaxed_by_DFT": {"cell_angstrom": [[0.0, 5.143, 0.0], [-16.161, 0.0, 0.0], [0.0, 0.0, 30.59]], "elements": ["O", "O", "Al", "Al", "O", "O", "O", "O", "Al", "Al", "Al", "Al", "O", "O", "O", "O", "Al", "Al", "O", "O", "Li", "Li", "O", "O", "Li", "Li", "Li", "Li", "O", "O", "Li", "Li", "O", "O", "Al", "Al", "O", "O", "O", "O", "Al", "Al", "Al", "Al", "O", "O", "O", "O", "Al", "Al", "O", "O", "Li", "Li", "O", "O", "Li", "Li", "Li", "Li", "O", "O", "Li", "Li", "O", "O", "Al", "Al", "O", "O", "O", "O", "Al", "Al", "Al", "Al", "O", "O", "O", "O", "Al", "Al", "O", "O", "Li", "Li", "O", "O", "Li", "Li", "Li", "Li", "O", "O", "Li", "Li", "V", "V", "V", "V", "V", "V", "V", "V", "V", "V", "V", "V", "V", "V", "V", "V", "V", "V", "V", "V", "V", "V", "V", "V", "V", "V", "V", "V", "V", "V", "V", "V", "V", "V", "V", "V", "V", "V", "V", "V", "V", "V", "V", "V", "V", "V", "V", "V", "V", "V", "V", "V"], "positions_angstrom": [[-4.962, 1.299, 5.5], [-13.043, 1.299, 5.5], [-6.441, 0.74, 6.029], [-14.522, 0.74, 6.029], [-7.016, 4.312, 5.919], [-15.097, 4.312, 5.919], [-2.26, 0.896, 6.5], [-10.341, 0.896, 6.5], [-2.227, 4.379, 6.811], [-10.308, 4.379, 6.811], [-3.824, 1.706, 6.714], [-11.905, 1.706, 6.714], [-3.62, 3.436, 6.876], [-11.701, 3.436, 6.876], [-7.287, 1.692, 7.191], [-15.368, 1.692, 7.191], [-7.358, 3.442, 7.348], [-15.438, 3.442, 7.348], [-0.974, 3.696, 7.739], [-9.054, 3.696, 7.739], [-1.046, 1.598, 7.747], [-9.127, 1.598, 7.747], [-4.386, 1.087, 8.312], [-12.467, 1.087, 8.312], [-4.598, 4.178, 8.351], [-12.678, 4.178, 8.351], [-6.155, 1.641, 8.861], [-14.236, 1.641, 8.861], [-6.369, 3.68, 8.8], [-14.45, 3.68, 8.8], [-1.721, 3.531, 9.482], [-9.802, 3.531, 9.482], [-1.756, 1.491, 9.534], [-9.837, 1.491, 9.534], [-3.392, 0.911, 9.764], [-11.473, 0.911, 9.764], [-3.394, 4.293, 9.971], [-11.474, 4.293, 9.971], [-7.113, 0.866, 10.343], [-15.194, 0.866, 10.343], [-6.919, 4.253, 10.374], [-14.999, 4.253, 10.374], [-0.527, 1.671, 10.778], [-8.608, 1.671, 10.778], [-0.321, 3.424, 10.824], [-8.402, 3.424, 10.824], [-4.084, 1.718, 11.161], [-12.164, 1.718, 11.161], [-4.077, 3.472, 11.372], [-12.158, 3.472, 11.372], [-5.696, 4.077, 11.632], [-13.791, 4.068, 11.665], [-5.733, 0.963, 11.793], [-13.804, 0.978, 11.84], [-1.027, 1.055, 12.368], [-9.194, 1.067, 12.314], [-1.225, 4.2, 12.366], [-9.346, 4.163, 12.32], [-2.85, 1.642, 12.86], [-10.971, 1.606, 12.821], [-3.032, 3.692, 12.782], [-11.141, 3.639, 12.781], [-6.51, 3.562, 13.273], [-14.528, 3.527, 13.402], [-6.528, 1.497, 13.454], [-14.532, 1.55, 13.552], [-0.0, 0.954, 13.813], [-8.147, 0.856, 13.708], [0.097, 4.381, 14.234], [-8.162, 4.24, 13.882], [-3.862, 0.917, 14.441], [-11.87, 0.83, 14.365], [-3.599, 4.301, 14.329], [-11.651, 4.236, 14.329], [-5.362, 1.77, 14.737], [-13.353, 1.599, 14.887], [-5.116, 3.52, 14.713], [-13.046, 3.356, 14.993], [-0.736, 1.851, 15.125], [-8.788, 1.648, 15.137], [-0.798, 3.569, 15.541], [-8.774, 3.408, 15.333], [-2.382, 4.234, 15.564], [-10.408, 3.984, 15.526], [-2.238, 1.012, 15.874], [-10.341, 0.762, 15.953], [-5.925, 1.478, 16.386], [-14.01, 0.926, 16.373], [-4.458, 5.481, 16.642], [-14.246, 4.196, 16.3], [-5.964, 3.433, 16.432], [-11.701, 3.231, 16.612], [-7.727, 4.017, 16.598], [-16.146, 3.575, 17.16], [-7.665, 0.783, 16.439], [-15.746, 1.546, 16.597], [-6.135, 6.811, 18.475], [-5.132, 4.409, 19.025], [-3.744, 7.273, 18.853], [-8.687, 6.552, 18.987], [-7.621, 4.023, 18.473], [-11.258, 6.266, 18.872], [-10.031, 3.82, 18.838], [-13.657, 5.989, 18.35], [-12.562, 8.631, 18.997], [-16.331, 5.193, 18.763], [-14.96, 8.097, 18.778], [-18.808, 4.936, 18.788], [-17.448, 7.639, 18.682], [-5.672, 8.243, 20.838], [-4.41, 5.912, 20.84], [-3.164, 3.518, 20.81], [-8.128, 7.885, 20.82], [-6.893, 5.506, 20.774], [-10.617, 7.542, 20.833], [-9.377, 5.119, 20.815], [-13.158, 7.119, 20.824], [-11.87, 4.798, 20.846], [-15.601, 6.697, 20.754], [-14.391, 4.369, 20.785], [-18.074, 6.294, 20.77], [-16.843, 3.916, 20.766], [-6.276, 6.902, 22.879], [-5.033, 4.529, 22.879], [-3.79, 7.298, 22.879], [-8.762, 6.506, 22.879], [-7.519, 4.133, 22.879], [-11.249, 6.111, 22.879], [-10.006, 3.737, 22.879], [-13.735, 5.715, 22.879], [-12.492, 8.484, 22.879], [-16.222, 5.32, 22.879], [-14.978, 8.089, 22.879], [-18.708, 4.924, 22.879], [-17.465, 7.693, 22.879], [-5.655, 8.287, 24.983], [-4.411, 5.913, 24.983], [-3.168, 3.54, 24.983], [-8.141, 7.891, 24.983], [-6.898, 5.518, 24.983], [-10.627, 7.496, 24.983], [-9.384, 5.122, 24.983], [-13.114, 7.1, 24.983], [-11.87, 4.726, 24.983], [-15.6, 6.704, 24.983], [-14.357, 4.331, 24.983], [-18.086, 6.309, 24.983], [-16.843, 3.935, 24.983]]}, "run_times": ["search of a film's placings with PET-MAD (148 atoms): 325 s on 16 vCPUs (AMD EPYC).", "r²SCAN+rVV10 relaxation of a slab, 6 runs (52 to 148 atoms): 92 to 1,186 s each on 16 vCPUs (AMD EPYC, Intel Xeon).", "r²SCAN+rVV10 levels of a slab (148 atoms): 101 s on 16 vCPUs (Intel Xeon)."]}